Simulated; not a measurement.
{"formula": "FeCu5Al2", "space_group": "P4/mmm", "property": "plasma frequency and Fermi velocity", "method": {"name": "r²SCAN", "program": "The DFT code and BoltzTraP2 26.3.1", "known_error": "In our tests on 28 metals, its plasma frequencies missed the measured ones by 13% in the median and were mostly too high, most of all in the magnets Fe and FeSn, at 1.7 and 2.6 times the measured."}, "notes": ["BoltzTraP2 interpolated the bands from 495 irreducible k-points. The sums over the Fermi surface are at 300 K, without spin–orbit coupling. The plasma frequency is Drude's, unscreened. All electrons are taken to have one mean free path λ, which isn't calculated. Correlations that make electrons heavier are left out.", "These are the figures of the magnetic order that is given, and can change much with that order.", "The remaining notes are on the crystal's structure and ground state.", "r²SCAN puts the magnetic metals Cr, Fe and Co too low in energy beside many of their compounds, so one that has been made can seem unstable, most of all where that element is among its competing phases.", "r²SCAN can give a metal moments that are too large, or that the real one lacks, and can choose the wrong order."], "caution": "The crystal's structure or ground state is in some doubt; see the notes after the results.", "structure": {"cell": {"a": 3.713, "c": 7.066}, "sites": [["Fe", "1a", 0, 0, 0], ["Cu", "1d", 0.5, 0.5, 0.5], ["Cu", "4i", 0, 0.5, 0.2518], ["Al", "1b", 0, 0, 0.5], ["Al", "1c", 0.5, 0.5, 0]], "relaxed_in": "r²SCAN", "starting_structure": "a calculated one from the Open Quantum Materials Database"}, "values": {"plasma_frequency_eV": 6.59, "rms_fermi_velocity_1e5_m_per_s": 7.75, "resistivity_times_mean_free_path_1e-16_ohm_m2": 10.3, "lowest_plasma_frequency_eV": 6.1, "highest_plasma_frequency_eV": 6.82, "resistivity_times_mean_free_path_along_best_axis_1e-16_ohm_m2": 9.16, "resistivity_times_mean_free_path_along_worst_axis_1e-16_ohm_m2": 13.5, "spin_polarisation_of_current_percent": 63}, "ground_state": {"method": "r²SCAN", "program": "dft", "energy_above_hull_meV_per_atom": 63, "magnetic_order": "ferromagnetic"}, "notes_on_the_results": {"notes": ["The plasma frequency is 6.82 eV in the ab plane and 6.10 along c, with a root mean square of 6.59.", "The resistivity times λ is 9.16 × 10⁻¹⁶ Ω m² in the ab plane and 13.5 along c, with a harmonic mean of 10.3.", "The mean plasma frequency is 5.94 eV for the majority spin and 2.85 eV for the minority spin, which add in squares. In these sums the two spins have 0.14 and 0.19 states per eV and atom, with root-mean-square velocities of 10.7 and 4.44 × 10⁵ m/s. With one relaxation time, the current's spin polarisation is 63%, in favour of the majority spin.", "The remaining notes are on the crystal's structure and ground state.", "The crystal's relaxation moved far from the starting structure."]}, "run_times": {"this_property": ["r²SCAN single point with band energies, 5 runs (8 atoms, 968 k-points, spin-polarised): from 7 s (bands at 90 k-points) to 38 s (bands at 320 k-points) on 16 vCPUs, summing to 1.8 min.", "BoltzTraP2, band interpolation and Boltzmann transport, 3 runs (8 atoms, 11 bands): from 17 s (196 irreducible k-points) to 23 s (495 irreducible k-points) on 4 vCPUs (AMD EPYC), summing to 60 s.", "Together these used 33 vCPU-minutes."]}}